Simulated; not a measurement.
{"formula": "C7H5AgN4", "space_group": "P2_1/c", "property": "orbital make-up of the electronic states", "method": {"name": "r²SCAN+rVV10, with Löwdin's projections of the states", "program": "our DFT code", "known_error": "In our tests on 61 crystals, our DFT code and VASP agreed within 0.05 eV on a centre and 1 point on a share nine times in ten, but another choice of orbitals often changes a share by 10 to 60% of itself, and typically moves a centre by 0.1 eV, or by 0.3 for an early metal's d and 0.7 for a metal's p."}, "notes": ["Our DFT code projects the states on free atoms' orbitals, made orthogonal by Löwdin's method, and our own script averages over energy, so counts and shares are approximate.", "A shell's centre is the mean energy of the middle 80% of its filled states, over all its element's atoms, and its marks are the means around their 10% and 90% points. Its count includes its share of the bonds, so a formally empty shell has one too.", "Energies are from the valence-band top, and states are counted down to −12 eV. A shell may have gaps between its marks, so its centre is a mean and needn't be a level. Weight in a distant band can pull a mark far out, and the centre too.", "The shares of the highest filled and the lowest empty state are means over any states that are degenerate with them. Those within 0.3 eV can differ, since a flatter band nearby can outweigh that state.", "The rest of the states lies in shells that aren't named, such as most elements' outer s, or in no orbital, as between the atoms. Most metals' empty p shells aren't projected on, so their neighbours' counts and shares take in part of that weight.", "The remaining notes are on the crystal's structure and ground state.", "The gap in r²SCAN+rVV10 is typically 20 to 30% too narrow, by our tests."], "caution": "Some of these results are doubtful; see the notes after them.", "values": {"filled_shells": {"Ag 4d": {"electrons_per_atom": 9.9, "centre_eV": -1.4, "lower_mark_eV": -3.4, "upper_mark_eV": -0.2}, "C 2p": {"electrons_per_atom": 2.8, "centre_eV": -4.74, "lower_mark_eV": -9.8, "upper_mark_eV": -0.9}, "N 2p": {"electrons_per_atom": 3.4, "centre_eV": -4.52, "lower_mark_eV": -10.4, "upper_mark_eV": -0.8}, "H 1s": {"electrons_per_atom": 0.7, "centre_eV": -5.7, "lower_mark_eV": -9.8, "upper_mark_eV": -3.0}}, "shares_within_0.3_eV_of_the_valence_band_top_percent": {"Ag 4d": 46, "N 2p": 25, "C 2p": 21, "the rest": 8}, "shares_within_0.3_eV_of_the_conduction_band_bottom_percent": {"C 2p": 68, "N 2p": 23, "Ag 4d": 1, "the rest": 8}, "shares_of_the_highest_filled_state_percent": {"Ag 4d": 53, "N 2p": 24, "C 2p": 13, "the rest": 11}, "shares_of_the_lowest_empty_state_percent": {"C 2p": 64, "N 2p": 23, "Ag 4d": 1, "the rest": 12}}, "structure": {"cell": {"a": 9.99, "b": 6.245, "c": 11.684, "beta": 108.93}, "sites": [["Ag", "4e", 0.0448, 0.144, 0.3485], ["C", "4e", 0.1778, 0.5513, 0.5393], ["C", "4e", 0.2556, 0.0625, 0.1497], ["C", "4e", 0.2857, 0.5453, 0.7601], ["C", "4e", 0.3018, 0.2269, 0.6486], ["C", "4e", 0.3617, 0.0555, 0.3671], ["C", "4e", 0.3793, 0.1271, 0.756], ["C", "4e", 0.41, 0.2357, 0.8655], ["N", "4e", 0.066, 0.6363, 0.3566], ["N", "4e", 0.0833, 0.6904, 0.9236], ["N", "4e", 0.1238, 0.0304, 0.9272], ["N", "4e", 0.1525, 0.7376, 0.0383], ["H", "4e", 0.2491, 0.7082, 0.761], ["H", "4e", 0.2763, 0.1404, 0.5641], ["H", "4e", 0.3833, 0.5302, 0.9518], ["H", "4e", 0.4162, 0.5355, 0.2536], ["H", "4e", 0.4701, 0.1579, 0.9495]], "relaxed_in": "r²SCAN+rVV10", "starting_structure": "a measured one from the Crystallography Open Database"}, "ground_state": {"method": "r²SCAN+rVV10", "program": "our DFT code", "energy_above_hull_meV_per_atom": 290, "magnetic_order": "none"}, "notes_on_the_results": {"notes": ["What a shell has below the lowest energy that is counted, as in the 2s bands of N, O and F, is left out, so its count can be short. That limit may run through a band here, so the marks and centres of N 2p may depend on it.", "The remaining notes are on the crystal's structure and ground state.", "Its volume ends 6% smaller than in the measured structure from which it began. The calculation leaves out thermal and zero-point expansion."]}, "run_times": {"this_property": ["Our DFT code, r²SCAN+rVV10 single point with density of states (68 atoms, 36 k-points, 270-point k-mesh for the density of states): 2.1 min on 16 vCPUs (AMD EPYC)."]}}